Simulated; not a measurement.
{"formula": "NbVW4", "space_group": "P4/mmm", "property": "optical response and colour of a metal", "method": {"name": "r²SCAN", "program": "dft", "known_error": "In our tests on 21 metals, its reflectance near 633 nm missed the measured one by 4 percentage points in the median, but by 19 to 28 in copper, TiN and AuAl₂, and in an earlier test by 38 in VN."}, "notes": ["The spectrum is that of independent particles, without local fields or spin–orbit coupling. The free electrons' damping isn't calculated, but taken as 0.1 eV. The transitions between bands are smeared by 0.1 eV, and their lifetimes, which would smooth peaks and dips, are left out.", "A reflectance is a flat surface's at normal incidence, and the colour is that of its mirror reflection in daylight. They and ε are means over polarisations. The film is free-standing and has that mean ε, and the sunlight is AM1.5G. The sphere is far smaller than the wavelength, and a value for a range is a mean over photon energy.", "The lowest plasmon is taken as the first energy at which ε₁ rises through zero with an ε₂ under 2, or under 5 if that zero is sharp. The strongest peak of energy loss can lie far higher. Over 8 eV ε₁ often grazes zero, so the plasmon can be many eV wide, and another zero could have counted. Its energy hasn't been tested against measurement."], "values": {"unscreened_plasma_energy_of_free_electrons_eV": 6.62, "least_unscreened_plasma_energy_over_polarisations_eV": 5.97, "polarisation_of_plasmon_and_onset": "across c", "lowest_plasmon_eV": 15.28, "interband_onset_eV": null, "reflectance_percent": {"450 nm": 55, "550 nm": 55, "633 nm": 57, "650 nm": 58}, "permittivity_at_633_nm": {"ε1": -1.2, "ε2": 24}, "interband_ε2": {"0.5 eV": 83, "0.75 eV": 45, "1 eV": 36, "1.25 eV": 34, "1.5 eV": 30, "2 eV": 23, "3 eV": 21, "5 eV": 23}, "plasmonic_quality_−ε1/ε2_at_633_nm": 0.05, "colour_CIELAB": {"L*": 79, "a*": 1, "b*": 0, "C*": 1}, "sunlight_absorbed_by_an_opaque_piece_percent": 36, "daylight_through_a_10_nm_film_percent": 19, "width_of_hyperbolic_range_eV": 0.0, "absorption_of_a_small_sphere_in_water_um2_per_um3": {"400 to 700 nm": 11, "700 to 1350 nm": 4.2}, "mean_interband_ε2_from_800_to_2500_nm": 42}, "structure": {"cell": {"a": 3.154, "c": 9.474}, "sites": [["Nb", "1a", 0, 0, 0], ["V", "1d", 0.5, 0.5, 0.5], ["W", "2g", 0, 0, 0.3392], ["W", "2h", 0.5, 0.5, 0.1748]], "relaxed_in": "r²SCAN", "starting_structure": "a calculated one from the Alexandria database"}, "ground_state": {"method": "r²SCAN", "program": "dft", "energy_above_hull_meV_per_atom": 14, "magnetic_order": "none"}, "notes_on_the_results": {"notes": ["The free electrons' plasma energy is 6.62 eV (6.9 across c and 6.0 along c). The plasmon is given for light polarised across c, where the crystal conducts best. That polarisation's ε₁ first rises through zero at 2.02 eV, but with an ε₂ of 23 that is too damped to count as a plasmon. The lowest zero that is sharp, or has little loss, is the plasmon at 15.28 eV.", "Up to 8 eV, the mean ε₂ of the transitions between bands has a local peak of 23 at 5.0 eV. For light polarised across c, the ε₂ of the transitions between bands is already over 1 at 0.3 eV, the lowest energy that is looked at, so no onset is given. A clear window, in which it stays under 1 just above the plasmon, is looked for only where the plasmon lies under 5 eV.", "At 633 nm, depending on the polarisation, it reflects 56% across c and 59% along c, a contrast of 2 points by the unrounded values.", "The absorption of a small sphere of it in water has no strong, clear peak between 0.5 and 5 eV, but rises to 23 μm² per μm³ by 5 eV. The sphere's plasmon needs ε₁ near −3.5 and a small ε₂.", "From 2.93 eV to 3.60 eV, ε₁ is negative for one polarisation and positive for another, and that is the widest of several such stretches. But to count as hyperbolic it has to be larger in size than ε₂ in both, and no such range is 0.05 eV wide. Within that stretch it comes nearest at 3.38 eV, where ε is −1.1 + 18i across c and 1.1 + 17i along c."]}, "run_times": {"this_property": ["r²SCAN single point with independent-particle optics (6 atoms, 588 k-points, 147-point k-mesh for the optics, 101 bands, k·p interpolation between the k-points): 62 s on 4 vCPUs (AMD EPYC)."]}}